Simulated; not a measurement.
{"formula": "La4CuGa3", "space_group": "P4/mmm", "property": "relaxed structure and formation energy", "method": {"name": "r²SCAN", "program": "dft", "known_error": "On alloys and other crystals with few anions or none in our tests, it missed measured formation enthalpies by 0.05 eV per atom and volumes by 1.5% on average. Its competing phases and elements may have used any of our builds. Put on one zero, their energies agreed within 0.13 meV per atom in nine of ten, but about one magnetic run in fifty ended in another state."}, "notes": ["A learned potential took the relaxation's first steps, and DFT finished it. No distortion of lower symmetry was looked for, except any that an order of spins or orbitals brings, so the crystal may be unstable against one.", "The hull is built from a list of measured and predicted phases of these elements, in the same method. Most of those were relaxed by a learned potential and then loosely by DFT, which in a few left the potential's cell as it was.", "In our tests the cohesive energies of 22 transition metals missed by 0.4 eV per atom on average, and a compound carries its elements' errors in proportion.", "The states at the Fermi level are averaged over about 0.1 eV.", "A label such as La1 counts that element's sites, in the structure's order.", "The formation energy is relative to double hcp La, fcc Cu and α-Ga.", "Our list of phases has no other structure of this formula, so none was compared."], "values": {"formation_energy_eV_per_atom": -0.484, "energy_above_hull_meV_per_atom": 80, "cohesive_energy_eV_per_atom": 4.0, "band_gap_eV": 0.0, "states_at_fermi_level_per_eV_per_atom": 0.68, "unenhanced_sommerfeld_coefficient_mJ_per_K2_per_mol_of_atoms": 1.6, "density_g_per_cm3": 6.56, "volume_Å3_per_atom": 26.2, "magnetic_order": "none", "dimensions_of_bonding": 3, "is_polar": false, "nearest_neighbours_Å": {"La–Cu": 3.18, "La–Ga": 3.22}, "neighbours": {"La1": "4 Cu at 3.18 Å, 4 Ga at 3.22 Å and 6 La (4 at 3.66, 1 at 3.70 and 1 at 3.96 Å)", "La2": "8 Ga (4 at 3.28 and 4 at 3.30 Å) and 6 La (4 at 3.66, 1 at 3.96 and 1 at 4.01 Å)", "Cu": "8 La at 3.18 Å [cube]", "Ga1": "8 La at 3.28 Å", "Ga2": "8 La (4 at 3.22 and 4 at 3.30 Å)"}, "shortest_distances_of_other_pairs_Å": {"Cu–Cu": 3.66, "Ga–Ga": 3.66, "Cu–Ga": 3.77}, "lowest_mixture_of_other_formulas": [{"formula": "LaGa", "space_group": "Cmcm", "share_of_atoms": 0.562, "formation_energy_eV_per_atom": -0.69, "structure_is_from": "the Materials Project"}, {"formula": "La5Ga3", "space_group": "P4/ncc", "share_of_atoms": 0.25, "formation_energy_eV_per_atom": -0.557, "structure_is_from": "the Materials Project"}, {"formula": "LaCu2", "space_group": "P6/mmm", "share_of_atoms": 0.188, "formation_energy_eV_per_atom": -0.195, "structure_is_from": "the Materials Project"}], "energy_above_that_mixture_meV_per_atom": 80}, "structure": {"cell": {"a": 3.662, "c": 15.631}, "sites": [["La", "2g", 0, 0, 0.1183], ["La", "2g", 0, 0, 0.3716], ["Cu", "1c", 0.5, 0.5, 0], ["Ga", "1d", 0.5, 0.5, 0.5], ["Ga", "2h", 0.5, 0.5, 0.2412]], "relaxed_in": "r²SCAN", "before_relaxation": {"source": "a calculated one from the Alexandria database", "space_group": "P4/mmm", "cell": {"a": 3.68, "c": 15.515}, "sites": [["La", "2g", 0, 0, 0.1196], ["La", "2g", 0, 0, 0.3724], ["Cu", "1c", 0.5, 0.5, 0], ["Ga", "1d", 0.5, 0.5, 0.5], ["Ga", "2h", 0.5, 0.5, 0.243]]}}, "notes_on_the_results": {"notes": ["No lower state came from starting with parallel or opposed spins."]}, "run_times": {"relaxation_and_ground_state": ["The learned potential PET-MAD, first guess at the structure, which DFT may not use (8 atoms): 33 s on 4 vCPUs (AMD EPYC).", "r²SCAN single point, 9 runs (8 atoms): from 13 s (256 k-points, light settings) to 41 s (256 k-points, spin-polarised, light settings) on 4 vCPUs (AMD EPYC), summing to 4.0 min.", "r²SCAN single point, 2 runs (16 atoms, 128 k-points, spin-polarised, light settings): 11 to 13 s each on 16 vCPUs (AMD EPYC).", "r²SCAN relaxation (8 atoms, 200 k-points, 5 steps): 24 s on 4 vCPUs (AMD EPYC).", "r²SCAN single point with band energies (8 atoms, 256 k-points, bands at 123 k-points): 10 s on 16 vCPUs (AMD EPYC).", "Together these used 29 vCPU-minutes."]}}